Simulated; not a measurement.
{"formula": "CsLiBaP2O7", "space_group": "P2_1/c", "property": "spin–orbit splittings at the band edges", "method": {"name": "r²SCAN with spin–orbit coupling", "program": "dft", "known_error": "In our tests on 11 semiconductors with no atom heavier than tellurium, r²SCAN's split-off energies were typically 5% under the measured ones (in Carrier and Wei, arXiv:cond-mat/0403409), while its gaps are usually too narrow, and its spin splittings have had only one test against measurement (Sakano et al., arXiv:1205.3005)."}, "notes": ["The bands, and so the gap, were made self-consistent with spin–orbit coupling, with no atom moved.", "The crystal has an inversion, which with time reversal keeps every level twofold, so no band's spins are split.", "The remaining notes are on the crystal's structure and ground state.", "The gap in r²SCAN is typically 20 to 30% too narrow, by our tests."], "structure": {"cell": {"a": 7.106, "b": 10.838, "c": 10.732, "beta": 105.66}, "sites": [["Cs", "4e", 0.2467, 0.1727, 0.0042], ["Li", "4e", 0.3362, 0.7413, 0.6414], ["Ba", "4e", 0.195, 0.5577, 0.8781], ["P", "4e", 0.1632, 0.6351, 0.3374], ["P", "4e", 0.3774, 0.0155, 0.6974], ["O", "4e", 0.004, 0.0494, 0.1617], ["O", "4e", 0.1234, 0.7212, 0.221], ["O", "4e", 0.1803, 0.0576, 0.612], ["O", "4e", 0.2428, 0.705, 0.4632], ["O", "4e", 0.346, 0.5451, 0.3287], ["O", "4e", 0.4647, 0.586, 0.1304], ["O", "4e", 0.4804, 0.6204, 0.7565]], "relaxed_in": "r²SCAN", "starting_structure": "a measured one from the Crystallography Open Database"}, "values": {"r²SCAN_gap_without_the_coupling_eV": 5.66, "r²SCAN_gap_with_the_coupling_eV": 5.66, "valence_top_at": "Γ", "conduction_bottom_at": "Γ", "valence_spin_splitting_meV": 0, "valence_spin_splitting_coefficient_α_eV_Å": 0, "conduction_spin_splitting_meV": 0, "conduction_spin_splitting_coefficient_α_eV_Å": 0}, "ground_state": {"method": "r²SCAN", "program": "dft", "energy_above_hull_meV_per_atom": 0, "magnetic_order": "none"}, "notes_on_the_results": {"notes": ["Without the coupling, neither edge is a threefold level that lies clear of the other bands, so no split-off energy is given."]}, "run_times": {"this_property": ["r²SCAN+SOC single point with band energies (48 atoms, 16 k-points, with a search for the band edges over many further k-points): 67 s on 16 vCPUs (AMD EPYC)."]}}